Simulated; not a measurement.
{"formula": "Ta2NbCo9", "space_group": "R-3m", "property": "orbital make-up of the electronic states", "method": {"name": "r²SCAN, with Löwdin's projections of the states", "program": "our DFT code", "known_error": "In our tests on 61 crystals, our DFT code and VASP agreed within 0.05 eV on a centre and 1 point on a share nine times in ten, but another choice of orbitals often changes a share by 10 to 60% of itself, and typically moves a centre by 0.1 eV, or by 0.3 for an early metal's d and 0.7 for a metal's p."}, "notes": ["Our DFT code projects the states on free atoms' orbitals, made orthogonal by Löwdin's method, and our own script averages over energy, so counts and shares are approximate.", "A shell's centre is the mean energy of the middle 80% of its filled states, over all its element's atoms, and its marks are the means around their 10% and 90% points. Its count includes its share of the bonds, so a formally empty shell has one too.", "Energies are from the Fermi level, and states are counted down to −12 eV, or −17 for Ta 5d and Nb 4d. A shell may have gaps between its marks, so its centre is a mean and needn't be a level. Weight in a distant band can pull a mark far out, and the centre too.", "Densities of states are of both spins, and are converged to about 5%, except beside narrow peaks and in dips. Those at the Fermi level are averaged over about 0.1 eV, so beside a steep edge they take in its tail.", "The rest of the states lies in shells that aren't named, such as most elements' outer s, or in no orbital, as between the atoms. Most metals' empty p shells aren't projected on, so their neighbours' counts and shares take in part of that weight.", "These states are calculated without spin–orbit coupling, which would split Ta 5d.", "The remaining notes are on the crystal's structure and ground state.", "r²SCAN puts the magnetic metals Cr, Fe and Co too low in energy beside many of their compounds, so one that has been made can seem unstable, most of all where that element is among its competing phases.", "r²SCAN can give a metal moments that are too large, or that the real one lacks, and can choose the wrong order."], "values": {"filled_shells": {"Ta 5d": {"electrons_per_atom": 4.1, "centre_eV": -3.15, "lower_mark_eV": -5.0, "upper_mark_eV": -1.0}, "Nb 4d": {"electrons_per_atom": 4.4, "centre_eV": -3.1, "lower_mark_eV": -5.0, "upper_mark_eV": -1.0}, "Co 3d": {"electrons_per_atom": 7.9, "centre_eV": -1.97, "lower_mark_eV": -3.9, "upper_mark_eV": -0.5}}, "states_at_the_fermi_level_per_eV_per_atom": 0.74, "mean_states_per_eV_per_atom_in_ranges_from_the_fermi_level": {"−1.5 to 0 eV": 1.82, "−0.3 to 0 eV": 1.1, "0 to 0.3 eV": 0.42, "0 to 1.5 eV": 0.68}, "shares_at_the_fermi_level_percent": {"Co 3d": 86, "Ta 5d": 4, "Nb 4d": 2, "the rest": 9}, "states_at_the_fermi_level_per_eV_per_atom_of_its_element": {"Ta 5d": 0.16, "Nb 4d": 0.15, "Co 3d": 0.85}}, "structure": {"cell": {"a": 5.131, "c": 18.716}, "sites": [["Ta", "6c", 0, 0, 0.218], ["Nb", "3a", 0, 0, 0], ["Co", "9e", 0.5, 0, 0], ["Co", "18h", 0.1579, 0.8421, 0.5565]], "relaxed_in": "r²SCAN", "starting_structure": "a calculated one from the Open Quantum Materials Database"}, "ground_state": {"method": "r²SCAN", "program": "our DFT code", "energy_above_hull_meV_per_atom": 28, "magnetic_order": "ferromagnetic"}, "notes_on_the_results": {"notes": ["Within 1.5 eV of the Fermi level the density of states, per eV and atom and averaged over about 0.1 eV, is highest (2.33) at −1.00 eV. Within 1.5 eV of the Fermi level it is lowest (0.36) at +0.20 eV."]}, "run_times": {"this_property": ["Our DFT code, r²SCAN single point with density of states (12 atoms, 8×8×8 k-mesh, 15×15×15 k-mesh for the density of states, spin-polarised): 82 s on 16 vCPUs (AMD EPYC)."]}}